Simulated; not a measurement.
{"formula": "Ca2Mn2Si2C", "space_group": "C2/m", "property": "magnetic ground state among collinear orders", "method": {"name": "r²SCAN", "program": "dft", "known_error": "On metals of V to Ni other than oxides and halides in our tests, it told rightly whether a magnet has a net moment or is an antiferromagnet in 82 of 96, made strong magnets' net moments 14% too large on average, and gave moments to 13 of 22 that have no magnetic order. Its competing phases and elements may have used any of our builds. Put on one zero, their energies agreed within 0.13 meV per atom in nine of ten, but about one magnetic run in fifty ended in another state."}, "notes": ["The moments are spins alone, and a site's is that within a sphere whose radius is about 0.4 of its atom's shortest bond.", "Plain r²SCAN's moments in the antiferromagnetic metals that we tested were about right where the measured ones are large, but 1 to 2 μB too high where those are about 2 μB or less. Plain r²SCAN also gives moments, small or large, to many metals that have no magnetic order."], "caution": "Some of these results are doubtful; see the notes after them.", "values": {"magnetic_order": "antiferromagnetic", "kind_of_order_is_decided_in_this_method": true, "net_moment_μB_per_formula_unit": 0.0, "site_moments_μB": {"Mn": [2.41, -2.41], "C": [0.33, -0.33]}, "list_of_orders": [{"order": "the ground state's order (spins opposed in all of the Mn–Mn pairs at 2.85 Å, none at 3.68 Å and all at 5.29 Å)", "energy_meV_per_magnetic_atom": -103}, {"order": "spins opposed in all of the Mn–Mn pairs at 2.85 Å, none at 3.68 Å and none at 5.29 Å", "energy_meV_per_magnetic_atom": -48}, {"order": "parallel spins", "energy_meV_per_magnetic_atom": 0}, {"order": "spins opposed in half of the Mn–Mn pairs at 2.85 Å, none at 3.68 Å and all at 5.29 Å", "energy_meV_per_magnetic_atom": 25}]}, "structure": {"cell": {"a": 10.888, "b": 4.055, "c": 7.082, "beta": 129.83}, "sites": [["Ca", "4i", 0.4312, 0, 0.7004], ["Mn", "4i", 0.1989, 0, 0.0844], ["Si", "4i", 0.1442, 0, 0.6956], ["C", "2a", 0, 0, 0]], "relaxed_in": "r²SCAN", "starting_structure": "a calculated one, made by putting other elements into a structure from the Materials Project or the Crystallography Open Database and relaxing it with the learned potential PET-OMat"}, "ground_state": {"method": "r²SCAN", "program": "dft", "energy_above_hull_meV_per_atom": 70}, "notes_on_the_results": {"notes": ["By their coarse meshes of k-points, the list's energies can be several meV off.", "Spins are opposed in all of the Mn–Mn pairs at 2.91 Å and in none at 3.68 Å.", "This is the lowest state found from 18 collinear starts. The list's distances and energies, per Mn, are from rougher runs with fewer k-points, on the structure relaxed from parallel spins. With the two compared states relaxed and with the full k-points, this state lies 132 meV per Mn below parallel spins. The list leaves out further states, from +29 up."]}}